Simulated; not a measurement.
{"formula": "Na4SrSi3O9", "space_group": "R32", "property": "Pockels effect", "method": {"name": "r²SCAN perturbation theory for χ⁽²⁾, the Raman tensors, the Born charges and the vibrations at Γ, in a clamped cell at 0 K and at low optical frequency", "program": "The DFT code, with our own scripts for combining those by Veithen, Gonze and Ghosez's formula", "known_error": "In our tests of χ⁽²⁾, from which the electrons' part follows, on 17 crystals with gaps over 1.5 eV in r²SCAN, a main entry was typically 15% from the one measured with infrared light and at worst 3 times it, in NaNO₂, and small entries were far rougher."}, "notes": ["The electrons' response keeps r²SCAN's own gap, which is about 5.0 eV on its k-mesh, though a mesh can miss the band edges. The electrons' part of r doesn't rest on the vibrations, and is given for its own best directions.", "The remaining notes are on the crystal's structure and ground state.", "The gap in r²SCAN is typically 20 to 30% too narrow, by our tests."], "values": {"largest_r_pm_per_V": null, "largest_n3r_pm_per_V": null, "largest_n3r_over_the_permittivity_along_the_field_pm_per_V": null, "largest_electrons_part_pm_per_V": 0.05, "refractive_indices_for_light_polarised": {"across c": 1.588, "along c": 1.58}}, "structure": {"cell": {"a": 10.779, "c": 6.557}, "sites": [["Na", "3a", 0, 0, 0], ["Na", "9e", 0.4802, 0, 0.5], ["Sr", "3b", 0, 0, 0.5], ["Si", "9d", 0.5339, 0, 0], ["O", "9e", 0.7404, 0, 0.5], ["O", "18f", 0.0634, 0.2022, 0.2309]], "relaxed_in": "r²SCAN", "starting_structure": "a calculated one from the Materials Project"}, "ground_state": {"method": "r²SCAN", "program": "dft", "energy_above_hull_meV_per_atom": 36, "magnetic_order": "none"}, "notes_on_the_results": {"notes": ["No r is given. A vibration at Γ is imaginary, at 75i cm⁻¹, so in r²SCAN the crystal would distort, unless zero-point motion or heat holds it. The ions' response is given only at a minimum. That vibration's kinetic energy is 60% O and 36% Na. Moving the atoms along the vibration at 75i cm⁻¹ would lower the space group to R3."]}, "run_times": {"this_property": ["r²SCAN DFPT Raman tensors and χ⁽²⁾ with their ground state (17 atoms, 3×3×3 k-mesh, further k-points of its own for the field's response): 36 s on 16 vCPUs (Intel Xeon).", "r²SCAN DFPT Γ-point phonons, permittivity and Born charges with their ground state (17 atoms, 54 k-points, further k-points of its own for the field's response): 30 s on 16 vCPUs (AMD EPYC).", "Together these used 18 vCPU-minutes."]}}